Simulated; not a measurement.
{"formula": "Rb4CuPu3O12", "space_group": "P1", "property": "Bader charges", "method": {"name": "r²SCAN+U (U = 1 eV on Pu), with Bader's analysis of the density", "program": "our DFT code", "known_error": "In our tests on over 100 crystals, our DFT code's and VASP's mean charges of an element differed by 0.01 e in the median, and by about 0.3 e at most, in perchlorates, where our DFT code's match a calculation with all the electrons."}, "notes": ["Sites are numbered by element in the order of the structure's list, and are given only where an element's atoms differ by 0.05 e or more.", "A Bader charge is not an oxidation state: in a salt it's usually smaller, and in an alloy it also counts how the atoms share the space.", "Our own script averages the atoms' charges, and gives any maximum of the density on a bond between two like atoms of a non-metal or metalloid to those atoms.", "The values leave out spin–orbit coupling.", "The remaining notes are on the crystal's structure and ground state.", "With spin–orbit coupling a gap in r²SCAN+U is usually too narrow, so it needn't be nearer the real one than the gap without.", "r²SCAN+U can choose the wrong magnetic order, or give one to a crystal that really has none.", "With a U, an order of the f orbitals can distort a crystal far more than it really does."], "caution": "The crystal's structure or ground state is in some doubt; see the notes after the results.", "structure": {"cell": {"a": 7.487, "b": 7.501, "c": 7.552, "alpha": 109.59, "beta": 109.46, "gamma": 108.98}, "sites": [["Rb", "1a", 0, 0, 0], ["Rb", "1a", 0.0027, 0.5506, 0.5007], ["Rb", "1a", 0.4496, 0.9962, 0.5002], ["Rb", "1a", 0.499, 0.499, 0.9996], ["Cu", "1a", 0.8931, 0.1061, 0.4998], ["Pu", "1a", 0.4945, 0.5049, 0.5001], ["Pu", "1a", 0.505, 0.0033, 0.0091], ["Pu", "1a", 0.9961, 0.4952, 0.9923], ["O", "1a", 0.0158, 0.2716, 0.7878], ["O", "1a", 0.2361, 0.5058, 0.2422], ["O", "1a", 0.2368, 0.736, 0.9979], ["O", "1a", 0.2847, 0.2959, 0.4972], ["O", "1a", 0.2942, 0.0143, 0.8095], ["O", "1a", 0.4966, 0.7594, 0.7566], ["O", "1a", 0.5057, 0.2476, 0.2555], ["O", "1a", 0.7005, 0.7177, 0.5028], ["O", "1a", 0.7259, 0.9842, 0.2107], ["O", "1a", 0.7565, 0.4906, 0.7487], ["O", "1a", 0.761, 0.26, 0.9978], ["O", "1a", 0.9864, 0.7084, 0.1959]], "relaxed_in": "r²SCAN+U (U = 1 eV on Pu)", "starting_structure": "a calculated one from the Alexandria database"}, "values": {"mean_charges_e": {"Rb": 0.86, "Cu": 0.79, "Pu": 2.7, "O": -1.03}, "charges_of_unlike_sites_e": {"Pu1": 2.68, "Pu2": 2.67, "Pu3": 2.74, "O1": -1.02, "O2": -1.1, "O3": -1.09, "O4": -0.91, "O5": -0.91, "O6": -1.13, "O7": -1.14, "O8": -0.91, "O9": -1.02, "O10": -1.1, "O11": -1.09, "O12": -0.9}, "mean_basin_volumes_Å3": {"Rb": 23.0, "Cu": 16.2, "Pu": 13.8, "O": 14.9}}, "ground_state": {"method": "r²SCAN+U", "program": "our DFT code", "energy_above_hull_meV_per_atom": 79, "magnetic_order": "ferrimagnetic", "kind_of_order_is_decided_in_this_method": false}, "notes_on_the_results": {"notes": ["The remaining notes are on the crystal's structure and ground state.", "The crystal's relaxation moved far from the starting structure.", "The crystal's structure is within 0.1 Å of space group Cm.", "The crystal's relaxation began in space group Im-3m with 20 atoms in the primitive cell, and didn't keep that symmetry.", "The ground state's moments on plutonium are the spins alone, without the orbital moments that spin–orbit coupling brings. The real moments on plutonium, and their order, may be quite different, or they may vanish.", "The magnetic order is undecided, since the lowest states are too close to rank with confidence.", "The gap depends on the order: in r²SCAN+U and on the same k-points, another state, with opposed spins and no net moment, has a gap that is 0.17 eV wider."]}, "run_times": {"this_property": ["Our DFT code, r²SCAN+U single point with Bader charges (20 atoms, 150 k-points, spin-polarised): 4.7 min on 16 vCPUs (Intel Xeon)."]}}